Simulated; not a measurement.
{"formula": "Mn5Ge3", "space_group": "I4/mcm", "property": "relaxed structure and formation energy", "method": {"name": "r²SCAN", "program": "dft", "known_error": "On magnetic metals in our tests, it missed measured formation enthalpies by 0.08 eV per atom and volumes by 2% on average. Its competing phases and elements may have used any of our builds. Put on one zero, their energies agreed within 0.13 meV per atom in nine of ten, but about one magnetic run in fifty ended in another state."}, "notes": ["A learned potential took the relaxation's first steps, and DFT finished it. No distortion of lower symmetry was looked for, except any that an order of spins or orbitals brings, so the crystal may be unstable against one.", "The hull is built from a list of measured and predicted phases of these elements, in the same method. Most of those were relaxed by a learned potential and then loosely by DFT, which in a few left the potential's cell as it was.", "In our tests the cohesive energies of 22 transition metals missed by 0.4 eV per atom on average, and a compound carries its elements' errors in proportion.", "The states at the Fermi level are averaged over about 0.1 eV.", "A label such as Mn1 counts that element's sites, in the structure's order.", "The formation energy is relative to antiferromagnetic δ-Mn (lower in r²SCAN than its usual form) and diamond Ge.", "r²SCAN can give a metal moments that are too large, or that the real one lacks, and can choose the wrong order.", "r²SCAN's large moments on Mn made several metals' volumes over 5% too large in our tests."], "caution": "Some of these results are doubtful; see the notes after them.", "values": {"formation_energy_eV_per_atom": -0.171, "energy_above_hull_meV_per_atom": 22, "cohesive_energy_eV_per_atom": 3.64, "band_gap_eV": 0.0, "states_at_fermi_level_per_eV_per_atom": 0.42, "unenhanced_sommerfeld_coefficient_mJ_per_K2_per_mol_of_atoms": 1.0, "density_g_per_cm3": 6.96, "volume_Å3_per_atom": 14.69, "magnetic_order": "antiferromagnetic", "kind_of_order_is_decided_in_this_method": true, "net_moment_μB_per_formula_unit": 0.0, "dimensions_of_bonding": 3, "is_polar": false, "nearest_neighbours_Å": {"Mn–Ge": 2.52, "Ge–Ge": 2.57}, "neighbours": {"Mn1": "4 Ge at 2.55 Å and 10 Mn (2 at 2.57 and 8 at 3.01 Å)", "Mn2": "6 Ge at 2.52 to 2.90 Å and 5 Mn (1 at 2.69, 2 at 2.94 and 2 at 3.01 Å)", "Ge1": "2 Ge at 2.57 Å and 8 Mn at 2.61 Å", "Ge2": "10 Mn (6 at 2.52 to 2.58 and 4 at 2.90 Å)"}, "lowest_mixture_of_other_formulas": [{"formula": "Mn2Ge", "space_group": "Pnma", "share_of_atoms": 0.525, "formation_energy_eV_per_atom": -0.168, "structure_is_by_analogy": true}, {"formula": "Mn11Ge8", "space_group": "Pnma", "share_of_atoms": 0.475, "formation_energy_eV_per_atom": -0.152, "structure_is_from": "the Materials Project"}], "energy_above_that_mixture_meV_per_atom": -10}, "measured": ["Measured on Mn5Ge3 (P63/mcm): band gap 0 eV (metallic, no gap).", "Measured on Mn5Ge3 (P63/mcm): net moment 1.62 μB/atom (on a bulk sample).", "Measured on Mn5Ge3 (D8_8, P63/mcm): saturation moment per atom 1.56 μB (0 K).", "Measured on Mn5Ge3 (hexagonal Mn5Si3 (D8_8) type, P63/mcm): saturation moment per atom 1.56 μB (earlier measurement)."], "structure": {"cell": {"a": 9.571, "c": 5.131}, "sites": [["Mn", "4b", 0, 0.5, 0.25], ["Mn", "16k", 0.0753, 0.2258, 0], ["Ge", "4a", 0, 0, 0.25], ["Ge", "8h", 0.1628, 0.6628, 0]], "relaxed_in": "r²SCAN", "before_relaxation": {"source": "a guess, made by putting other elements into another crystal's structure, and relaxing or resizing it with learned potentials", "space_group": "I4/mcm", "cell": {"a": 9.638, "c": 5.062}, "sites": [["Mn", "4b", 0, 0.5, 0.25], ["Mn", "16k", 0.0762, 0.2245, 0], ["Ge", "4a", 0, 0, 0.25], ["Ge", "8h", 0.1625, 0.6625, 0]]}}, "notes_on_the_results": {"notes": ["The crystal lies 22 meV per atom above another structure of this formula, one from the Materials Project in space group P6_3/mcm. That structure has a formation energy of −0.193 eV per atom and 14.0 Å³ per atom, and is listed with 16 atoms in its primitive cell. On its own mesh of k-points, that structure's gap is zero in r²SCAN. The Materials Project or the COD lists a sample in that space group.", "The relaxed crystal is itself among the listed phases, one built by analogy with a form of V₅Ge₃.", "Against the structure on which the magnetic orders were first compared, the lowest one's relaxation strains the crystal by up to 2.5% and shifts atoms by up to 0.04 Å."]}, "run_times": {"relaxation_and_ground_state": ["The learned potential PET-OMat, first guess at the structure, which DFT may not use (16 atoms): 8 s on 4 vCPUs (AMD EPYC).", "r²SCAN single point, 4 runs (16 atoms, spin-polarised): from 18 s (45 k-points) to 84 s (160 k-points, light settings) on 4 vCPUs (Intel Xeon), summing to 3.5 min.", "r²SCAN single point, 74 runs (spin-polarised): from 6 s to 58 s (both of those: 16 atoms, 160 k-points, light settings) on 16 vCPUs, summing to 30 min.", "r²SCAN relaxation, 4 runs (spin-polarised): from 14 s (16 atoms, 160 k-points, 6 steps) to 1.9 min (16 atoms, 160 k-points, 8 steps) on 16 vCPUs, summing to 3.5 min.", "r²SCAN single point with band energies (32 atoms, 180 k-points, bands at 72 k-points, spin-polarised): 57 s on 16 vCPUs (AMD EPYC).", "Together these used 9.6 vCPU-hours."]}}